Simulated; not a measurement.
{"formula": "CoNiPd", "space_group": "I4mm", "property": "optical response and colour of a metal", "method": {"name": "r²SCAN", "program": "dft", "known_error": "In our tests on 21 metals, its reflectance near 633 nm missed the measured one by 4 percentage points in the median, but by 19 to 28 in copper, TiN and AuAl₂, and in an earlier test by 38 in VN."}, "notes": ["The spectrum is that of independent particles, without local fields or spin–orbit coupling. The free electrons' damping isn't calculated, but taken as 0.1 eV. The transitions between bands are smeared by 0.1 eV, and their lifetimes, which would smooth peaks and dips, are left out.", "A reflectance is a flat surface's at normal incidence, and the colour is that of its mirror reflection in daylight. They and ε are means over polarisations. The film is free-standing and has that mean ε, and the sunlight is AM1.5G. The sphere is far smaller than the wavelength, and a value for a range is a mean over photon energy.", "These are the figures of the magnetic order that is given, and can change much with that order. The plasma energy and colour can be far off if the moments are false.", "The lowest plasmon is taken as the first energy at which ε₁ rises through zero with an ε₂ under 2, or under 5 if that zero is sharp.", "The remaining notes are on the crystal's structure and ground state.", "r²SCAN puts the magnetic metals Cr, Fe and Co too low in energy beside many of their compounds, so one that has been made can seem unstable, most of all where that element is among its competing phases.", "r²SCAN can give a metal moments that are too large, or that the real one lacks, and can choose the wrong order."], "values": {"unscreened_plasma_energy_of_free_electrons_eV": 6.51, "least_unscreened_plasma_energy_over_polarisations_eV": 5.7, "polarisation_of_plasmon_and_onset": "across c", "lowest_plasmon_eV": null, "interband_onset_eV": null, "reflectance_percent": {"450 nm": 60, "550 nm": 73, "633 nm": 73, "650 nm": 73}, "permittivity_at_633_nm": {"ε1": -19, "ε2": 24}, "interband_ε2": {"0.5 eV": 81, "0.75 eV": 61, "1 eV": 50, "1.25 eV": 38, "1.5 eV": 32, "2 eV": 22, "3 eV": 12, "5 eV": 5.1}, "plasmonic_quality_−ε1/ε2_at_633_nm": 0.78, "colour_CIELAB": {"L*": 88, "a*": -2, "b*": 9, "C*": 9}, "sunlight_absorbed_by_an_opaque_piece_percent": 27, "daylight_through_a_10_nm_film_percent": 21, "width_of_hyperbolic_range_eV": 0.0, "absorption_of_a_small_sphere_in_water_um2_per_um3": {"400 to 700 nm": 15, "700 to 1350 nm": 3.0}, "mean_interband_ε2_from_800_to_2500_nm": 50}, "structure": {"cell": {"a": 2.607, "c": 10.763}, "sites": [["Co", "2a", 0, 0, 0], ["Ni", "2a", 0, 0, 0.3507], ["Pd", "2a", 0, 0, 0.6746]], "relaxed_in": "r²SCAN", "starting_structure": "a calculated one from the Alexandria database"}, "ground_state": {"method": "r²SCAN", "program": "dft", "energy_above_hull_meV_per_atom": 65, "magnetic_order": "ferromagnetic"}, "notes_on_the_results": {"notes": ["The free electrons' plasma energy is 6.51 eV (6.9 across c and 5.7 along c). The plasmon is given for light polarised across c, where the crystal conducts best. That polarisation's ε₁ first rises through zero at 8.65 eV, but with an ε₂ of 2.2 that is too damped to count as a plasmon. With such a loss a zero counts only if its width is under a fifth of its energy, and this one's width is 6.85 eV. That polarisation has no plasmon up to 24 eV.", "For light polarised across c, the ε₂ of the transitions between bands is already over 1 at 0.3 eV, the lowest energy that is looked at, so no onset is given.", "The absorption of a small sphere of it in water has no strong, clear peak between 0.5 and 5 eV, but rises to 102 μm² per μm³ by 5 eV. The sphere's plasmon needs ε₁ near −3.5 and a small ε₂."]}, "run_times": {"this_property": ["r²SCAN single point with independent-particle optics (3 atoms, 6,561 k-points, 58 bands, k·p interpolation between the k-points, spin-polarised): 4.8 min on 4 vCPUs (Intel Xeon)."]}}